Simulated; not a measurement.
{"formula": "GeAs2O4", "space_group": "P2_1/c", "property": "point defect", "of": {"defect": "interstitial As"}, "method": {"name": "r²SCAN supercell at one k-point, searched from several starting structures in PBEsol, relaxed in VASP, given its energies by single points in our DFT code, corrected for its size, and set against HSE06's band edges", "program": "VASP 6.6.1 for the supercells' structures, with our DFT code for their energies, our DFT code for the band edges and the permittivity, and pydefect 0.10.1 for the correction", "known_error": "This sort of defect wasn't checked systematically, but donors' levels deeper than 0.1 eV were 0.4 eV from measured ones on average, and anion vacancies' 0.6 eV; formation energies were 0.5 eV off for Schottky and Frenkel pairs, nearly all in halides, and a like calculation of neutral oxygen vacancies was 0.8 eV off. All those tests but the oxygen vacancies' had VASP's energies for the supercells, and not our DFT code's. The cells weren't relaxed again in our DFT code, which would usually change the energies only slightly. A capture's relaxation and emission peak are more sensitive to that."}, "notes": ["Charges from +3 to −3 were calculated, in a supercell of 84 atoms whose images lie 10.5 Å apart. There, at one mean-value k-point, away from Γ, VASP relaxed 23 defect structures with PBEsol, and then, with r²SCAN, the best at each charge that the defect held. A relaxation stops, often at its first step in the second functional, once it is predicted to gain under 4 meV more in the first or 8 meV in the second, and that gain is counted. One that runs out of steps may have up to 50 meV left. The size correction (after Kumagai and Oba) uses a static permittivity of 7.8 to 16.6 by axis.", "The remaining notes are on the crystal's structure and ground state.", "The gap in r²SCAN is typically 20 to 30% too narrow, by our tests."], "caution": "Some of these results are doubtful; see the notes after them.", "structure": {"cell": {"a": 6.948, "b": 11.802, "c": 5.835, "beta": 110.27}, "sites": [["Ge", "4e", 0.0034, 0.1766, 0.4376], ["As", "4e", 0.2713, 0.5867, 0.7144], ["As", "4e", 0.3775, 0.1403, -0.0005], ["O", "4e", 0.1661, 0.703, 0.5212], ["O", "4e", 0.1737, 0.2269, 0.8097], ["O", "4e", 0.2173, 0.0172, 0.972], ["O", "4e", 0.4613, 0.1056, 0.7471]], "relaxed_in": "r²SCAN", "starting_structure": "a guess, made by putting other elements into another crystal's structure, and relaxing or resizing it with learned potentials"}, "values": {"host_band_gap_eV": 3.98, "stable_charges": [3, 2, 1, 0, -1, -3], "further_charges_may_be_stable": true, "transition_levels": [{"charges": "+3/+2", "above_valence_band_eV": 0.63, "below_conduction_band_eV": 3.35}, {"charges": "+2/+1", "above_valence_band_eV": 1.19, "below_conduction_band_eV": 2.79}, {"charges": "+1/0", "above_valence_band_eV": 1.49, "below_conduction_band_eV": 2.49}, {"charges": "0/-1", "above_valence_band_eV": 1.55, "below_conduction_band_eV": 2.43}, {"charges": "-1/-3", "above_valence_band_eV": 2.69, "below_conduction_band_eV": 1.29}], "formation_energy_with_fermi_level_at_valence_band_top_eV": {"+3": -0.81, "+2": -0.19, "+1": 1.0, "0": 2.49, "-1": 4.04, "-2": 7.16, "-3": 9.43}, "formation_energy_with_fermi_level_in_mid_gap_eV": 2.05, "growth_for_these_energies": {"favours_the_defect": "most", "chemical_potentials_from_elements_at_0_K_eV": {"As": 0.0}, "in_equilibrium_with": ["the phases into which the crystal would decompose, in its place", "elemental As"]}, "unpaired_electrons": {"+3": 0, "+2": 1, "+1": 0, "0": 1, "-1": 0, "-3": 0}}, "ground_state": {"method": "r²SCAN", "program": "our DFT code", "energy_above_hull_meV_per_atom": 147, "magnetic_order": "none"}, "notes_on_the_results": {"notes": ["Aligned by the mean electrostatic potential, HSE06's valence-band top lies 0.36 eV below r²SCAN's, and its conduction-band bottom 0.37 eV above r²SCAN's, whose gap is 3.25 eV with the supercell's settings. Unless it is said below, a deep level stays put while those edges move, so its depth changes by that edge's shift.", "The formation energies and levels are from single points in our DFT code with r²SCAN, at the same k-point, on the structures that VASP relaxed: the perfect cell's and the defect's at charges of +3, +2, +1, 0, −1, −2 and −3. The elements' energies are our DFT code's too, as the chemical potentials are. The structures, the spins, the orbitals that decide which states count and the relaxation that follows a capture are VASP's. So are r²SCAN's own gap and band edges above, and the energy by which the perfect crystal traps a carrier, which therefore compares only roughly with the energies here.", "The level (−1/−3) takes more than one electron at once (negative U), and there the charge −2 lies 0.42 eV higher.", "At a charge of +3, it has 1 O at 1.94 Å. At a charge of +2, with one unpaired electron and 66% of the atoms' spin on one As and one Ge, it has 1 O at 2.02 Å and 1 Ge at 2.46 Å. At a charge of +1, it has 2 O at 1.81 to 1.84 Å, and 2 As atoms have moved 1.2 Å away from it. At a charge of 0, with one unpaired electron and 58% of the atoms' spin on one As, it has 1 O at 1.80 Å, and one O atom has moved 1.1 Å off its site. At a charge of −1, it has 1 O at 1.85 Å, and one O atom has moved 1.2 Å off its site.", "These energies put the crystal 147 meV per atom above its competing phases of other formulas, so it is taken as level with them, which narrows the chemical potentials' range or fixes them.", "At a charge of +1 at least one starting structure didn't settle, or rearranged the whole cell, and is left out. The search stops at a charge of +3, though the defect has more electrons to lose. So a level may be missing, and the formation energy too high where the Fermi level is low.", "O₂ is taken as no richer than at 1000 K and 1 bar, and all else is at 0 K. With the Fermi level less than 0.27 eV above the valence-band top, or less than 0.84 eV below the conduction-band bottom, its energy is below zero, so it would form until it had pushed the Fermi level back. No growth is in equilibrium with so unstable a crystal. Its own atoms' chemical potentials are on average 0.15 eV higher than those that are used, and one element's may be many times that, which would shift the formation energies, but not the levels.", "The size correction reaches 1.6 eV, so the energy at a charge of +3 is less sure. By this method, the last hole at a charge of +3 is bound hardly more deeply, if at all, than one that traps itself in the perfect crystal, which gains 0.59 eV with its self-interaction avoided. So it may belong or pass to the host, and that charge may not be stable. The charge 0 is stable by only 0.03 eV, which is within this method's error, so it may not be stable at all. Its structure at a charge of −3 isn't described here, and may differ by bonds that are broken or made. Each charge's spin was chosen at a k-point that splits degenerate levels, and in PBEsol unless another came close there, so a higher one may be the true one. Only its likeliest places were calculated, so a lower one may have been missed. Only the nearest neighbours are listed, so longer bonds may be left out. HSE06 often makes so wide a gap too narrow, by a few tenths of an eV or, in the widest, by over 2 eV, so levels may lie further from one edge or both than is given, and one just inside the true gap may be missed. The edges' error also passes into the formation energies of charged states, and of those with a shallow or localised carrier.", "At some charges this defect may be lower with a carrier that traps itself beside it, since such a trap wasn't sought at every charge. So the values that this is likeliest to change aren't given, and the others are for the structures that were found."]}, "run_times": {"this_property": ["Our DFT code, r²SCAN single point (28 atoms, 24 k-points): 35 s on 4 vCPUs (Intel Xeon).", "Our DFT code, HSE06 single point with band energies (28 atoms, 12 k-points, bands at 4 k-points): 1.8 min on 16 vCPUs (AMD EPYC).", "Our DFT code, r²SCAN single point with band energies (28 atoms, 48 k-points, bands at 4 k-points): 14 s on 16 vCPUs (Intel Xeon).", "Our DFT code, r²SCAN DFPT Γ-point phonons, permittivity and Born charges with their ground state (28 atoms, 24 k-points, further k-points of its own for the field's response): 50 s on 16 vCPUs (AMD EPYC).", "pydefect, finite-size charge corrections, 29 runs: 2 to 4 s each on 4 vCPUs, summing to 78 s.", "Our DFT code, r²SCAN single point, 8 runs (1 k-point): from 26 s (85 atoms, charged cell) to 2.5 min (85 atoms, spin-polarised, charged cell) on 4 vCPUs (Intel Xeon), summing to 7.4 min.", "Its runs, timed or not, include those on the perfect crystal, and any on an element, but not those behind its hull of competing phases."]}}